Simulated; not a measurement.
{"material": "amorphous C₆₁H₂₆Si₁₃ at 2.072 g/cm³", "family": "covalent amorphous films", "design": {"base": "C", "second": "H", "second_percent": 26, "third": "Si", "third_percent": 13, "fourth": null, "fourth_percent": 0, "packing": 79}, "nominal_atomic_percent": {"C": 61.0, "H": 26.0, "Si": 13.0}, "method": "One cell of this glass, which learned potentials quenched from the melt and DFT then relaxed. One cell's values scatter about the glass's. Springs hindered gas molecules from forming while it was hot, and where there is Si they also hinder any O from bonding to C or H. The density is an input. So fast a quench leaves far more dangling bonds than a real film has, and the composition may really crystallise or unmix. VASP then calculated the cells in r²SCAN+rVV10 at one k-point, without spin. A cell counts as relaxed if no force is over 0.15 eV/Å. A learned potential proposes how the ions follow a strain or a field, and directions in which it slides are pinned. That can leave one cell's modulus a fifth too high. The moduli are Voigt's averages, an upper bound. Neighbours are counted within 0.4 Å of the sum of their covalent radii but not across four-membered rings, and their means are over the atoms other than hydrogen. The mean bond length averages each kind of bond's median, and leaves out bonds to hydrogen. The formation energy is from the elements' crystals and molecules, whose runs had their own cutoff and k-meshes, with no correction. The electrons' responses are plain r²SCAN's. The spectrum is of independent electrons on a finer mesh, with the empty bands raised by HSE06's shift. The index is at 633 nm, from ε∞ in a finite field, with that spectrum's dispersion. A defect's absorption can pull a cell's index below √ε∞.", "check_against_measurements": {"summary": "Against measurements on deposited films, at their measured densities, this method's mean error, and its root-mean-square error in a change, were: Young's modulus 15% high and 31% (9 cases, and 4 with no value); index 31% high and 76% (10 cases, and 7 with no value); dielectric constant κ 4% low and 23% (13 cases, and 1 with no value). Over amorphous materials of all sorts, they were 1% high and 2% for 50 bond lengths, and 1% high and 13% for 53 coordination numbers. The index did no better than predicting no change. No formation energy or thermal conductivity was compared.", "properties": {"Young's modulus": {"bar": "missed, with an error in a change of 31%, against a bar of 22% and 143% for predicting no change", "least_change_taken_as_resolved": "37%"}, "dielectric constant κ": {"bar": "missed, with an error in a change of 23%, against a bar of 15% and 40% for predicting no change", "least_change_taken_as_resolved": "27%"}, "mean bond length": {"bar": "missed, with an error in a change of 2.7% among films, against a bar of 2% and 22% for predicting no change", "least_change_taken_as_resolved": "4%"}, "mean coordination number": {"bar": "missed, with an error in a change of 13% (15% among films), against a bar of 10% and 69% for predicting no change", "least_change_taken_as_resolved": "17%"}}, "failed": {"refractive index": "an error in a change of 76%, against a bar of 3.5% and 18% for predicting no change"}}, "atoms_in_the_cell": {"C": 75, "H": 32, "Si": 16}, "density_g_per_cm3": 2.072, "youngs_modulus_gpa": 149.797, "mean_coordination": 3.451, "mean_bond_length_angstrom": 1.647, "formation_energy_ev_per_atom": 0.275, "pressure_gpa": 2.971, "bulk_modulus_gpa": 98.373, "shear_modulus_gpa": 60.101, "failures": [], "structure_from_the_learned_potential": {"cubic_cell_side_angstrom": 10.347, "positions_angstrom": {"C": [[4.839, 7.087, 2.243], [1.988, 7.007, 5.512], [7.921, 7.203, 1.554], [3.346, 2.738, 6.032], [7.461, 2.12, 0.031], [5.682, 0.451, 8.329], [8.475, 3.037, 0.606], [2.511, 0.275, 2.612], [4.967, 8.566, 4.62], [4.777, 10.008, 9.064], [8.652, 0.697, 8.626], [2.976, 3.731, 8.191], [2.041, 3.65, 1.466], [0.991, 3.351, 6.76], [6.927, 2.296, 5.561], [4.345, 3.988, 8.307], [6.488, 9.95, 2.532], [0.679, 3.675, 9.21], [0.649, 4.06, 1.362], [7.997, 0.663, 7.373], [8.046, 6.45, 4.956], [2.191, 8.803, 7.149], [2.455, 3.324, 6.942], [4.748, 4.045, 1.623], [0.367, 0.171, 7.474], [4.051, 3.54, 2.717], [6.857, 7.217, 5.334], [6.168, 4.477, 1.783], [1.405, 7.789, 6.459], [1.727, 9.981, 7.611], [3.918, 8.872, 3.744], [4.99, 0.655, 5.238], [8.065, 1.519, 4.964], [6.37, 9.395, 6.436], [3.769, 0.85, 4.591], [7.914, 0.729, 9.933], [8.766, 0.801, 6.142], [5.62, 6.469, 3.298], [5.62, 1.887, 5.669], [2.172, 3.747, 9.329], [6.756, 5.181, 0.535], [5.308, 7.145, 0.949], [6.306, 5.261, 3.112], [3.013, 2.038, 4.823], [10.118, 0.418, 6.203], [6.86, 8.003, 6.61], [8.437, 5.036, 8.631], [2.784, 3.818, 0.26], [5.112, 8.687, 9.435], [5.475, 9.663, 5.429], [5.76, 7.353, 4.492], [3.707, 8.015, 2.551], [7.07, 4.767, 8.405], [4.719, 2.814, 6.275], [6.22, 4.772, 9.589], [0.23, 4.111, 7.823], [6.53, 4.121, 7.236], [6.728, 6.71, 0.684], [5.204, 3.73, 7.23], [7.304, 3.624, 6.108], [0.652, 0.093, 5.045], [9.098, 6.151, 1.474], [3.381, 10.157, 3.685], [9.471, 4.911, 7.608], [10.284, 7.689, 6.795], [3.828, 0.429, 9.929], [4.914, 4.333, 9.532], [2.68, 3.298, 2.674], [2.97, 7.539, 10.309], [6.658, 0.104, 7.397], [4.473, 7.794, 10.305], [2.011, 2.644, 3.906], [0.233, 4.577, 10.328], [10.02, 0.467, 8.639], [4.155, 4.086, 0.367]], "H": [[3.048, 7.118, 5.33], [4.34, 0.678, 0.519], [2.978, 1.124, 2.105], [6.972, 7.065, 10.028], [2.459, 8.253, 9.663], [7.083, 0.033, 9.917], [3.258, 8.619, 7.234], [6.715, 9.843, 1.473], [5.694, 1.488, 8.643], [9.746, 8.537, 6.362], [7.825, 7.991, 7.116], [6.574, 8.971, 2.979], [6.159, 8.467, 9.238], [0.691, 5.559, 10.131], [0.627, 2.314, 6.871], [10.14, 7.773, 7.876], [3.819, 8.769, 1.752], [4.589, 3.389, 3.643], [0.321, 2.648, 9.391], [0.175, 0.346, 9.595], [2.936, 10.217, 10.194], [2.239, 9.897, 1.861], [3.525, 1.373, 9.478], [6.866, 2.592, 9.602], [2.819, 6.567, 9.818], [6.167, 7.494, 7.308], [0.254, 9.521, 4.594], [2.427, 0.271, 8.13], [8.365, 3.595, 6.367], [1.621, 10.166, 5.438], [5.469, 10.307, 2.63], [8.614, 0.342, 0.333]], "Si": [[0.775, 3.674, 4.913], [9.074, 3.056, 4.037], [9.725, 0.443, 2.161], [9.272, 7.819, 0.367], [0.124, 8.644, 2.186], [8.731, 7.264, 3.201], [7.521, 4.739, 4.391], [0.854, 5.876, 4.57], [9.748, 2.704, 1.808], [2.101, 7.408, 1.704], [8.709, 4.827, 0.133], [0.444, 5.744, 2.252], [1.058, 1.064, 3.514], [7.046, 2.711, 1.805], [9.519, 6.135, 6.089], [7.695, 0.859, 3.183]]}}, "structure_relaxed_by_dft": {"cubic_cell_side_angstrom": 10.347, "positions_angstrom": {"C": [[4.851, 7.091, 2.243], [2.052, 6.952, 5.542], [7.902, 7.23, 1.485], [3.329, 2.713, 6.063], [7.412, 2.103, 10.347], [5.582, 0.529, 8.279], [8.452, 3.04, 0.552], [2.527, 0.253, 2.632], [4.951, 8.535, 4.672], [4.753, 10.07, 9.051], [8.666, 0.661, 8.657], [2.955, 3.723, 8.213], [2.017, 3.663, 1.498], [0.977, 3.353, 6.77], [6.919, 2.308, 5.563], [4.331, 3.989, 8.324], [6.493, 9.947, 2.522], [0.664, 3.665, 9.227], [0.618, 4.085, 1.391], [8.003, 0.621, 7.411], [8.113, 6.435, 4.897], [2.241, 8.783, 7.169], [2.444, 3.306, 6.964], [4.734, 4.03, 1.651], [0.377, 0.144, 7.504], [4.034, 3.532, 2.745], [6.937, 7.25, 5.282], [6.162, 4.455, 1.801], [1.468, 7.752, 6.483], [1.751, 9.962, 7.616], [3.936, 8.855, 3.762], [4.97, 0.624, 5.303], [8.059, 1.513, 4.969], [6.383, 9.412, 6.464], [3.763, 0.841, 4.617], [7.884, 0.709, 9.945], [8.756, 0.77, 6.167], [5.633, 6.474, 3.303], [5.617, 1.879, 5.703], [2.156, 3.739, 9.348], [6.719, 5.182, 0.533], [5.304, 7.14, 0.947], [6.3, 5.258, 3.118], [3.01, 2.019, 4.844], [10.119, 0.382, 6.237], [7.033, 8.07, 6.527], [8.422, 5.041, 8.622], [2.758, 3.823, 0.292], [5.132, 8.748, 9.466], [5.413, 9.628, 5.502], [5.786, 7.342, 4.513], [3.721, 8.019, 2.561], [7.046, 4.82, 8.392], [4.716, 2.813, 6.297], [6.205, 4.771, 9.589], [0.214, 4.108, 7.835], [6.511, 4.17, 7.22], [6.705, 6.694, 0.649], [5.188, 3.762, 7.228], [7.294, 3.643, 6.11], [0.638, 0.027, 5.076], [9.086, 6.17, 1.445], [3.414, 10.152, 3.696], [9.47, 4.933, 7.592], [10.341, 7.684, 6.793], [3.771, 0.452, 9.936], [4.9, 4.279, 9.554], [2.652, 3.295, 2.702], [2.98, 7.553, 10.291], [6.635, 0.118, 7.407], [4.486, 7.838, 10.3], [1.99, 2.62, 3.928], [0.232, 4.589, 10.334], [10.039, 0.455, 8.682], [4.14, 4.061, 0.39]], "H": [[3.121, 7.042, 5.377], [4.27, 0.663, 0.544], [2.935, 1.133, 2.123], [6.911, 7.033, 9.976], [2.455, 8.245, 9.626], [7.039, 0.029, 9.891], [3.315, 8.623, 7.252], [6.743, 9.84, 1.464], [5.492, 1.593, 8.489], [9.836, 8.54, 6.341], [8.038, 8.136, 6.944], [6.574, 8.964, 2.968], [6.204, 8.573, 9.335], [0.714, 5.561, 10.125], [0.598, 2.322, 6.907], [10.171, 7.79, 7.873], [3.825, 8.791, 1.781], [4.561, 3.398, 3.684], [0.287, 2.644, 9.417], [0.202, 0.361, 9.64], [2.875, 10.22, 10.162], [2.269, 9.867, 1.884], [3.46, 1.408, 9.51], [6.814, 2.567, 9.564], [2.866, 6.565, 9.819], [6.458, 7.513, 7.295], [0.197, 9.491, 4.582], [2.462, 0.294, 8.073], [8.354, 3.629, 6.385], [1.593, 10.039, 5.467], [5.469, 10.31, 2.598], [8.542, 0.306, 0.376]], "Si": [[0.767, 3.652, 4.924], [9.084, 3.012, 4.023], [9.754, 0.492, 2.192], [9.202, 7.803, 0.218], [0.073, 8.658, 1.974], [8.743, 7.258, 3.127], [7.539, 4.721, 4.396], [0.917, 5.844, 4.571], [9.722, 2.713, 1.762], [2.107, 7.446, 1.686], [8.732, 4.817, 0.112], [0.462, 5.791, 2.25], [1.07, 1.014, 3.569], [7.042, 2.705, 1.761], [9.559, 6.141, 6.074], [7.677, 0.863, 3.184]]}}, "run_times": ["melt and quenches on learned NEPs in LAMMPS, and an anneal on PET-MAD-S 1.6, 6 runs (123 atoms): 7,234 to 8,736 s each on 4 vCPUs (AMD EPYC).", "r²SCAN+rVV10 relaxation in VASP, 6 runs (123 atoms): 403 to 632 s each on 16 vCPUs (AMD EPYC, Intel Xeon).", "r²SCAN response to a field in VASP, 2 runs (123 atoms): 907 to 2,907 s each on 16 vCPUs (AMD EPYC, Intel Xeon).", "r²SCAN+rVV10 force constants in VASP, 2 runs (123 atoms): 552 to 614 s each on 16 vCPUs (AMD EPYC).", "r²SCAN+rVV10 elastic constants in VASP, 6 runs (123 atoms): 518 to 1,216 s each on 16 vCPUs (AMD EPYC, Intel Xeon).", "HSE06 levels in VASP, 4 runs (123 atoms): 101 to 362 s each on 16 vCPUs (AMD EPYC, Intel Xeon).", "r²SCAN optical spectrum in VASP, 4 runs (123 atoms): 369 to 583 s each on 16 vCPUs (AMD EPYC, Intel Xeon).", "r²SCAN response to a field in VASP, with no result, 2 runs: 55 s each on 16 vCPUs (Intel Xeon)."]}